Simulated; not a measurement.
{"formula": "K2Tl2Te2S", "space_group": "C2/m", "property": "plasma frequency and Fermi velocity", "method": {"name": "r²SCAN+rVV10", "program": "The DFT code and BoltzTraP2 26.3.1", "known_error": "In our tests on 28 metals, its plasma frequencies missed the measured ones by 13% in the median and were mostly too high, most of all in the magnets Fe and FeSn, at 1.7 and 2.6 times the measured."}, "notes": ["The sums over the Fermi surface are at 300 K, without spin–orbit coupling. The plasma frequency is Drude's, unscreened. All electrons are taken to have one mean free path λ, which isn't calculated. Correlations that make electrons heavier are left out."], "caution": "Some of these results are doubtful; see the notes after them.", "structure": {"cell": {"a": 15.504, "b": 4.567, "c": 8.312, "beta": 121.44}, "sites": [["K", "4i", 0.464, 0, 0.2222], ["Tl", "4i", 0.1921, 0, 0.2754], ["Te", "4i", 0.1594, 0, 0.6256], ["S", "2a", 0, 0, 0]], "relaxed_in": "r²SCAN+rVV10", "starting_structure": "a calculated one from the Alexandria database"}, "values": {"plasma_frequency_eV": 0.9, "rms_fermi_velocity_1e5_m_per_s": 4.21, "resistivity_times_mean_free_path_1e-16_ohm_m2": 293, "lowest_plasma_frequency_eV": 0.26, "highest_plasma_frequency_eV": 1.45, "resistivity_times_mean_free_path_along_best_axis_1e-16_ohm_m2": 120, "resistivity_times_mean_free_path_along_worst_axis_1e-16_ohm_m2": null}, "ground_state": {"method": "r²SCAN+rVV10", "program": "dft", "energy_above_hull_meV_per_atom": 62, "magnetic_order": "none"}, "notes_on_the_results": {"notes": ["The plasma frequency is 1.45 eV at 8° from the normal to the bc plane, 0.51 along b and 0.26 at 8° from c, with a root mean square of 0.90. On their own k-mesh, these sums have 0.063 states per eV and atom at the Fermi level.", "The resistivity times λ is 120 × 10⁻¹⁶ Ω m² at 8° from the normal to the bc plane, 688 along b and 2000 at 8° from c, with a harmonic mean of 293. A product of over 999 isn't given as a value, since it is only rough, and the k-mesh's noise can make it far too low.", "These figures aren't quite converged: between the two densest k-meshes that were used, the lowest, the middle and the highest plasma frequency differ by 0.01, 0.00 and 0.07 eV, and their root mean square by 4%.", "A check of the slopes at some points suggests that the interpolation makes the plasma frequency about 5% too low.", "In this method it has few carriers, whose number rests on a slight overlap of the bands, so these figures are only rough.", "The remaining notes are on the crystal's structure and ground state.", "The ground state's bands, in r²SCAN+rVV10, touch or overlap only slightly, and that functional can close a real gap."]}, "run_times": {"this_property": ["r²SCAN+rVV10 single point with band energies, 16 runs (7 atoms, 96 k-points): from 6 s (bands at 85 k-points) to 79 s (bands at 2,811 k-points) on 16 vCPUs, summing to 8.5 min.", "BoltzTraP2, band interpolation and Boltzmann transport, 4 runs (7 atoms, 2 bands): from 2 s (85 irreducible k-points) to 10 s (1,661 irreducible k-points) on 4 vCPUs (Intel Xeon), summing to 16 s.", "BoltzTraP2, band interpolation and Boltzmann transport, 2 runs (7 atoms, 2 bands): 63 s (5,521 irreducible k-points) and 10 min (14,054 irreducible k-points) on 32 vCPUs (Intel Xeon).", "Together these used 8.4 vCPU-hours."]}}